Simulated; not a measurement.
{"title": "H(g) + H* → H₂(g), at a surface Si atom on H-covered Si(111)", "sort": "abstraction by a radical", "process": "epitaxy on Si from the vapour, or its doping, pretreatment or contamination", "equation": "H(g) + H* → H₂(g)", "surface": "H-covered Si(111): unreconstructed. Each dangling bond bears H. The site is a surface Si atom. In the equation, * marks a group on the surface.", "molecules": ["atomic hydrogen"], "series": [{"series": "abstraction by a radical, as the face changes (reaction: H(g) + H* → H₂(g); crystal: Si; cover of the other sites: H)", "what_changes": "the face", "here": "(111), at a surface Si atom"}, {"series": "abstraction by a radical, as the reaction changes (crystal: Si; face: (111); cover of the other sites: H; at a surface Si atom)", "what_changes": "the reaction", "here": "H(g) + H* → H₂(g)"}, {"series": "abstraction by a radical, as the crystal changes (reaction: H(g) + H* → H₂(g); face: (111); cover of the other sites: H)", "what_changes": "the crystal", "here": "Si, at a surface Si atom"}], "method": {"slab": "The slab has 8 atomic layers, and was built at the bulk's r²SCAN+rVV10 lattice constants. Its lowest two layers are held, as is the underside's ending of H. The top's reconstruction and cover were chosen, and weren't tested against others. For this record DFT relaxed all but the 27 held atoms of the slab's 90 (Si₇₂H₁₈), in a periodic cell of 11.53 by 11.53 Å at 120° (1.15 nm²) that is 30 Å high.", "dft": "Plane-wave PAW DFT in our DFT code, with a cutoff of 510 eV (around which the plane waves fade out), a 2×2 mesh of k-points shifted from Γ by 0.5 and 0.5 of a step, Gaussian smearing of 0.02 eV and a dipole correction. Each gas is one molecule in a box, at the same cutoff. Structures were converged on r²SCAN+rVV10's own forces, to 0.03 eV/Å unless a doubt says otherwise, by our optimiser, in which a learned potential only chooses the next point. Each energy is then a single point with a search for lower electronic states, magnetic ones included. The values in HSE06-D3(BJ), rev-vdW-DF2 and RPBE are such single points on r²SCAN+rVV10's structures, and not those methods' own minima or saddles. RPBE has no dispersion term, so can put a state that dispersion binds, as it does a large adsorbed molecule, far too high.", "search": "Paths were searched with the potential PET-MAD (PET-MAD-S 1.6, learned from r²SCAN without spin), with D3(BJ) added. From 1 choice of reacting atoms it relaxed 96 poses with the bonds half made, tried to climb from 2 of them to saddles, and drove the bonds from 10 other starts, and found 11 paths, repeats included. One of the lowest paths was then tried in DFT. A lower path, or another reaction altogether, may exist. Any barrier between the gas and the path's start wasn't searched for in DFT.", "clusters": "A value “on a cluster” is the slab's in HSE06-D3(BJ), plus the named method's less HSE06-D3(BJ)'s on H11Si4, which is cut from each structure around the reacting atoms, with H on its 9 cut bonds. A gas is its own cluster. Those runs are our DFT code's, all-electron and scalar-relativistic, with the functionals in x2c-TZVPPall with added diffuse functions, and with no counterpoise correction. CCSD(T) is on restricted Hartree–Fock orbitals, with a frozen core and frozen natural orbitals, in x2c-TZVPPall, and MP2 adds the step to x2c-QZVPPall with diffuse functions, without extrapolating. Whatever the cluster leaves out, such as most of a molecule's binding by dispersion, stays the hybrid's. As a test of the cut, the change from r²SCAN+rVV10 to HSE06-D3(BJ) in the reaction energy differs by 0.05 eV between cluster and slab, or 4% of that value.", "zero_point_terms": "They are harmonic, from the vibrations of 6 atoms at and around the reacting bonds, with all the others held. Each is for r²SCAN+rVV10's own states, and needn't suit a method whose value is between others.", "warnings": "The optimiser's points go through the program's interface for dynamics, which can warn of a trajectory's energy whenever the search jumps to an unrelated structure. A real change of electronic state at a given structure shows against its single point, and is then listed as a doubt."}, "known_errors": ["This sort of step missed our check against measurements. Against 3 measured activation energies for an H atom to take hydrogen from silicon or diamond, with zero-point terms added and the lowest of our mechanisms for each, r²SCAN+rVV10 was off by 0.15 eV on average (131% of their mean size), and too low in each. Most of that error is diamond's, as silicon has almost no barrier.", "In 94 random steps of this kind, a second search with two to four times the tries found a path more than 0.1 eV lower, or one with no barrier, in 6, where barriers averaged 1.0 eV. Six slower ones hadn't ended, and neither search can find a mechanism that wasn't among its routes.", "On our structures, mostly of non-metals, VASP's single points repeated 133 of r²SCAN+rVV10's barriers to 0.008 eV on average (1% of their mean size), and 159 reaction energies to 0.012 eV (1%). A finer k-mesh moved such values by under 0.01 eV on average (under 1%), and by 0.17 eV at most.", "Energies are electronic ones, extrapolated to no smearing, with no zero-point, thermal or entropy terms and no spin–orbit coupling. They hold for this slab and coverage, and the slab's size wasn't varied for this case."], "reacting_bonds": {"site_and_mechanism": "the radical bonds to the H atom", "bonds_to_form": ["H91–H89"], "bonds_to_break": ["Si5–H89"]}, "outcome": "No barrier was found along this path. DFT followed it downhill to the reacted state. It starts 0.04 eV below the reactants apart, with the gas's nearest atom 2.4 Å from one of the surface's.", "values": [{"quantity": "barrier from the path's start to its end", "definition": "No saddle was found, in r²SCAN+rVV10. The other methods didn't test that.", "eV": {"r²SCAN+rVV10": 0.0}}, {"quantity": "reaction energy", "definition": "The energy of the products apart less that of the reactants apart. It's negative where the step releases energy. The surface after was relaxed from this path's end, and may not be in its lowest form.", "eV": {"r²SCAN+rVV10": -1.18, "CCSD(T) on a cluster": -1.13, "HSE06-D3(BJ)": -1.1, "rev-vdW-DF2": -1.28, "RPBE": -1.23, "ωB97M-V on a cluster": -1.07}, "agreement": "The slab's 3 methods with dispersion agree on the sign, and span 0.18 eV, or 15% of r²SCAN+rVV10's value. RPBE, without dispersion, has the same sign as r²SCAN+rVV10.", "zero_point_term_to_add_eV": {"r²SCAN+rVV10": 0.06}}, {"quantity": "reaction energy before anything leaves", "definition": "The energy of the path's end less that of the reactants apart.", "eV": {"r²SCAN+rVV10": -1.2, "CCSD(T) on a cluster": -1.16, "HSE06-D3(BJ)": -1.15, "rev-vdW-DF2": -1.33, "RPBE": -1.23, "ωB97M-V on a cluster": -1.1}, "agreement": "The slab's 3 methods with dispersion agree on the sign, and span 0.18 eV, or 15% of r²SCAN+rVV10's value. RPBE, without dispersion, has the same sign as r²SCAN+rVV10.", "zero_point_term_to_add_eV": {"r²SCAN+rVV10": 0.1}}, {"quantity": "desorption energy of what leaves", "definition": "The energy of the products apart less that of the path's end. It includes the surface's relaxation afterwards, and no barrier to it was searched for.", "eV": {"r²SCAN+rVV10": 0.03, "CCSD(T) on a cluster": 0.03, "HSE06-D3(BJ)": 0.05, "rev-vdW-DF2": 0.04, "RPBE": 0.0, "ωB97M-V on a cluster": 0.03}, "agreement": "The slab's 3 methods with dispersion agree on the sign, and span 0.02 eV.", "zero_point_term_to_add_eV": {"r²SCAN+rVV10": -0.04}}], "states": {"about": "All of these are r²SCAN+rVV10's, unless a key names another method. An atom's number is its place in the cell, and a bonded neighbour is any atom within about 1.3 times the sum of the covalent radii, which at a saddle can be a mere contact. Energies count from the surface before the step, with any arriving gas far away. Stiff vibrations are the harmonic ones above 1300 cm⁻¹, of the atoms around the reacting bonds alone. Bader's charges are left out where their basins were doubtful, and on a slab with covalent bonds between like atoms, where their signs can mislead. Löwdin's are on another scale, and are too positive by the electrons that their orbitals miss, as their mean shows. Atoms' moments are Hirshfeld's. A slab's gap and edges are those of the whole thin slab at its k-points, surface states and underside included, so they aren't the material's own. Those points omit Γ, so they can overstate even the slab's gap, and serve only to compare states. Where a molecule has no bound empty level, its LUMO is a state of its box. The dipole is the whole cell's, and is positive where its positive end is on top.", "in_order": [{"state": "the surface before the step", "is": "a minimum", "lengths_Å": {"Si5–H89": 1.5}, "stiff_vibrations_per_cm": [2144], "bonded_neighbours_Å": {"Si5": "H89 1.50, Si14 2.35, Si18 2.35, Si17 2.35", "H89": "Si5 1.50"}, "loewdin_charges_e": {"Si5": 0.15, "H89": -0.05, "mean of all atoms": 0.04}, "gap_eV": {"r²SCAN+rVV10": 1.26, "HSE06-D3(BJ)": 1.67}, "band_edges_from_the_vacuum_eV": {"r²SCAN+rVV10": {"highest_filled": -4.99, "lowest_empty": -3.74}, "HSE06-D3(BJ)": {"highest_filled": -5.22, "lowest_empty": -3.54}}, "dipole_e_Å": 0.0}, {"state": "the arriving gas", "is": "an atom of H", "bonded_neighbours_Å": {"H91": "none"}, "loewdin_charges_e": {"H91": 0.0, "mean of all atoms": 0.0}, "moments_muB": {"molecule": 1.0, "H91": 1.0}}, {"state": "the path's start", "is": "no minimum, but the point from which DFT's free relaxation began, as the potential's search placed it", "energy_eV": -0.04, "lengths_Å": {"H91–H89": 2.37, "Si5–H89": 1.5}}, {"state": "the path's end", "is": "a minimum", "energy_eV": -1.2, "lengths_Å": {"H91–H89": 0.74, "Si5–H89": 3.28}, "stiff_vibrations_per_cm": [4388], "bonded_neighbours_Å": {"Si5": "Si18 2.33, Si14 2.33, Si17 2.33", "H89": "H91 0.74", "H91": "H89 0.74"}, "loewdin_charges_e": {"Si5": 0.03, "H89": 0.02, "H91": 0.05, "mean of all atoms": 0.04}, "moments_muB": {"cell": 1.0, "Si5": 0.57}, "gap_eV": {"r²SCAN+rVV10": 1.03, "HSE06-D3(BJ)": 1.4}, "dipole_e_Å": -0.01}, {"state": "the surface after the step", "is": "a minimum", "bonded_neighbours_Å": {"Si5": "Si18 2.33, Si14 2.33, Si17 2.33"}, "loewdin_charges_e": {"Si5": 0.03, "mean of all atoms": 0.04}, "moments_muB": {"cell": 1.0, "Si5": 0.59}, "gap_eV": {"r²SCAN+rVV10": 1.06, "HSE06-D3(BJ)": 1.44}, "band_edges_from_the_vacuum_eV": {"r²SCAN+rVV10": {"highest_filled": -5.0, "lowest_empty": -3.95}, "HSE06-D3(BJ)": {"highest_filled": -5.23, "lowest_empty": -3.79}}, "dipole_e_Å": -0.01}, {"state": "the leaving gas", "is": "a molecule of H₂", "lengths_Å": {"H91–H89": 0.74}, "stiff_vibrations_per_cm": [4429], "bonded_neighbours_Å": {"H89": "H91 0.74", "H91": "H89 0.74"}, "loewdin_charges_e": {"H89": 0.04, "H91": 0.04, "mean of all atoms": 0.04}, "homo_lumo_gap_eV": {"r²SCAN+rVV10": 10.91, "HSE06-D3(BJ)": 11.49}}]}, "structures": {"about": "Positions in Å of the reacting groups and the atoms that hold them, with the vacuum along +z. The slab is periodic in its plane, so two bonded atoms may be printed a cell apart. The minima and saddles are r²SCAN+rVV10's.", "the path's start": "Si5 1.92 5.55 17.67; Si14 1.92 3.33 16.90; Si17 0.00 6.66 16.90; Si18 3.84 6.66 16.90; H89 1.92 5.54 19.17; H91 1.69 5.48 21.53", "the path's end": "Si5 1.92 5.55 17.59; Si14 1.92 3.32 16.91; Si17 -0.01 6.66 16.91; Si18 3.85 6.66 16.91; H89 2.17 4.86 20.79; H91 2.20 4.76 21.52"}, "run_times": ["relaxations with the learned potential PET-MAD and D3(BJ) (90 atoms): 19 s on 8 vCPUs (AMD EPYC).", "search for the step's paths with the learned potential PET-MAD and D3(BJ) (91 atoms): 332 s on 16 vCPUs (AMD EPYC).", "r²SCAN+rVV10 relaxation in our DFT code, with the learned potential PET-MAD choosing the steps, 3 runs (89 to 91 atoms): 34 to 193 s each on 16 vCPUs (AMD EPYC).", "r²SCAN+rVV10 single point in our DFT code, with a search for lower electronic states, 5 runs (89 to 91 atoms): 71 to 129 s each on 16 vCPUs (AMD EPYC).", "r²SCAN+rVV10 relaxation of a molecule in our DFT code, with the learned potential PET-MAD choosing the steps, 2 runs (1 to 2 atoms): 12 to 35 s each on 8 vCPUs (AMD EPYC).", "r²SCAN+rVV10 single point of a molecule in our DFT code, with a search for lower electronic states, 2 runs (1 to 2 atoms): 28 to 34 s each on 8 vCPUs (AMD EPYC).", "r²SCAN+rVV10 search for saddles and their ends in our DFT code, with the learned potential PET-MAD choosing the steps (91 atoms): 299 s on 16 vCPUs (AMD EPYC).", "rev-vdW-DF2 single point of a molecule in our DFT code, with a search for lower electronic states, 2 runs (1 to 2 atoms): 9 to 10 s each on 8 vCPUs (AMD EPYC).", "RPBE single point of a molecule in our DFT code, with a search for lower electronic states, 2 runs (1 to 2 atoms): 5 to 7 s each on 8 vCPUs (AMD EPYC).", "HSE06-D3(BJ) single point of a molecule in our DFT code, with a search for lower electronic states, 2 runs (1 to 2 atoms): 7 to 8 s each on 8 vCPUs (AMD EPYC).", "rev-vdW-DF2 single point in our DFT code, with a search for lower electronic states (90 atoms): 37 s on 16 vCPUs (AMD EPYC).", "RPBE single point in our DFT code, with a search for lower electronic states (90 atoms): 28 s on 16 vCPUs (AMD EPYC).", "HSE06-D3(BJ) single point in our DFT code, with a search for lower electronic states (90 atoms): 21 s on one H200.", "rev-vdW-DF2 single points on 3 structures in our DFT code, with a search for lower electronic states (91 atoms): 159 s on 16 vCPUs (AMD EPYC).", "RPBE single points on 3 structures in our DFT code, with a search for lower electronic states (91 atoms): 142 s on 16 vCPUs (AMD EPYC).", "HSE06-D3(BJ) single points on 3 structures in our DFT code, with a search for lower electronic states (91 atoms): 60 s on one H200.", "r²SCAN+rVV10 force constants by finite differences in our DFT code, 4 runs (89 to 91 atoms): 163 to 604 s each on 16 vCPUs (AMD EPYC).", "r²SCAN+rVV10 force constants by finite differences in our DFT code, 2 runs (1 to 2 atoms): 18 to 24 s each on 8 vCPUs (AMD EPYC).", "single points of a molecule or a capped cluster in HSE06-D3(BJ), ωB97M-V, r²SCAN+rVV10, in a triple-zeta basis, in our DFT code, 6 runs (1 to 15 atoms): 3 to 16 s each on 8 vCPUs (AMD EPYC).", "CCSD(T) of a molecule or a capped cluster in a triple-zeta basis, with MP2 in a quadruple-zeta one, in our DFT code, 6 runs (1 to 15 atoms): 2 to 249 s each on 8 vCPUs (AMD EPYC)."]}